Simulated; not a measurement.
{"formula": "La2PtGa", "space_group": "P2_1/m", "property": "electric field gradients and quadrupole couplings", "method": {"name": "r²SCAN", "program": "dft", "known_error": "These runs use's own PAW data, which differ from the ground state's."}, "notes": ["The gradients are for atoms at rest. Vzz is the tensor's principal value of largest size. A coupling is the size of eQVzz/h, for the isotope's tabulated quadrupole moment Q (Stone, IAEA, INDC(NDS)-0833, 2021). A site's number counts its element's sites in the structure's order.", "Spin–orbit coupling is left out, which can move the gradients at and beside Pt. In our tests it moved some heavy elements' by next to nothing, and Bi's in Bi₂Se₃ by over half.", "We haven't compared a gradient at Pt with measurement, so the known error doesn't cover it."], "caution": "Some of these results are doubtful; see the notes after them.", "values": {"sites": {"La1": {"Vzz_1e21_V_per_m2": 4.18, "asymmetry": 0.17, "isotope": "139La", "quadrupole_coupling_size_MHz": 20.8, "highest_NQR_line_MHz": 4.45}, "La2": {"Vzz_1e21_V_per_m2": 3.25, "asymmetry": 0.87, "isotope": "139La", "quadrupole_coupling_size_MHz": 16.2, "highest_NQR_line_MHz": 3.19}, "Pt": {"Vzz_1e21_V_per_m2": 32.3, "asymmetry": 0.31, "Vzz_axis": "at 90° to its shortest bond (to Ga)"}, "Ga": {"Vzz_1e21_V_per_m2": 3.3, "asymmetry": 0.71, "isotope": "69Ga", "quadrupole_coupling_size_MHz": 13.7, "highest_NQR_line_MHz": 7.38}}}, "structure": {"cell": {"a": 6.139, "b": 4.42, "c": 8.486, "beta": 111.26}, "sites": [["La", "2e", 0.1827, 0.25, 0.4117], ["La", "2e", 0.7185, 0.25, 0.9447], ["Pt", "2e", 0.1382, 0.25, 0.7914], ["Ga", "2e", 0.6315, 0.25, 0.2925]], "relaxed_in": "r²SCAN", "starting_structure": "a calculated one from the Alexandria database"}, "ground_state": {"method": "r²SCAN", "program": "dft", "energy_above_hull_meV_per_atom": 54, "magnetic_order": "none"}, "notes_on_the_results": {"notes": ["By Löwdin's projections in the DFT code, Pt's d orbitals hold 8.94 electrons, and dxy + dx²−y² − (dxz + dyz)/2 − dz² is −0.03, with z along the axis of Vzz. These counts move charge from anions to cations, so they compare only between sites with like neighbours, and to about 0.03 electron. A positive imbalance makes Vzz more positive, but uneven p orbitals, which aren't counted, often outweigh it.", "The gradient at Pt is what is left of large parts that cancel.", "At La1, La2 and Ga, a coarser mesh of k-points may change the gradient by up to a quarter, or by 0.04 × 10²¹ V/m² where it is small.", "Where the asymmetry is near 1, Vzz's sign and axis say little."]}, "run_times": {"this_property": ["r²SCAN single point with electric field gradients (8 atoms, 1,820 k-points): 67 s on 16 vCPUs (Intel Xeon).", "r²SCAN single point with electric field gradients on a coarser k-mesh as a check (8 atoms, 880 k-points): 83 s on 4 vCPUs (Intel Xeon).", "r²SCAN single point (8 atoms, 420 k-points): 17 s on 16 vCPUs (AMD EPYC).", "Together these used 28 vCPU-minutes."]}}